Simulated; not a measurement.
{"subject": "Diffusion of one Al adatom on Mo(211)", "series": ["Adatoms on Mo(211), in which the adatom changes", "Al adatoms on metals' bcc (211) faces, in which the substrate's metal changes"], "substrate": "The cell has Mo₈₄ and one adatom, in 10.89 × 13.34 Å at 90°, and is 23.2 Å high. It was cut from the bcc crystal (a = 3.143 Å in r²SCAN+rVV10), with close-packed rows along x, and its lowest 36 atoms are held. The clean slab was relaxed in each semilocal method, also from one random shake, which found nothing lower by over 0.02 eV. No other reconstruction was tried, whatever the real face does.", "method": {"r²SCAN+rVV10": "Plane-wave PAW in the DFT code, with a cutoff of 450 eV (the middle of a smooth one), 3 × 3 k-points centred on Γ, Gaussian smearing of 0.15 eV extrapolated to zero, and a dipole correction. Sites and saddles were run without spin, unless a test of each found a lower magnetic state. Each site and saddle is converged to 0.03 eV/Å on DFT's own forces, and each saddle's DFT curvature along its path is negative or nearly zero, unless a doubt says otherwise. Forces had an SCF tolerance of 1e-6 eV an atom, which is looser than the default. Each energy had the default, and the program's search for lower electronic states. In a magnetic slab that search keeps the order of the slab's moments.", "PBEsol": "Converged in the same way at its own lattice constant (-0.4%), with a cutoff of 420 eV. Its points began at r²SCAN+rVV10's, and it had no search of its own for other sites or paths.", "RPBE": "Converged in the same way at its own lattice constant (+1.0%), with a cutoff of 420 eV. Its points began at r²SCAN+rVV10's, and it had no search of its own for other sites or paths.", "search": "The learned potential PET-MAD-S v1.6.0, corrected to this case's 28 r²SCAN+rVV10 points, proposed the structures. From 9 unlike places it found 1 site and traced 2 paths between sites, and 2 exchanges with one surface atom, of which DFT followed the lowest if it came within about 0.6 eV of the hops. Every energy here is DFT's, but which sites a saddle joins, and the stability of each point in other directions, rest on that corrected potential.", "left_out": "The energies have no zero-point or thermal part, and no spin–orbit coupling. The cell is neutral, and the surface has no defects but those named."}, "known_errors": ["Against 87 measured barriers on flat faces, mostly of metals, r²SCAN+rVV10's median error is 26% (0.08 eV), more often too high than too low, which misses our mark of 20%. Between cases that share an adatom or a substrate and differ by over 0.1 eV, it has the right order in 169 of 186 pairs, with a mean error of 47% of the mean difference. The measurements have errors too, and those of different laboratories sometimes differ severalfold. On the 67 that all three have, the median errors are 25% in r²SCAN+rVV10, 26% in PBEsol and 19% in RPBE.", "Against 26 measured adsorption energies of metal atoms, nearly all on metals, r²SCAN+rVV10's median error is 26% (0.53 eV; always guessing the measured median gives 15%), and it binds too strongly in 21. That misses our mark of 10%.", "A harder search from other starts, begun on another potential, was made for 24 random cases of this sort. It changed none of 31 barriers by over 0.03 eV, and 2 more had a value in only one of the searches. Rearranged structures are only met by chance, and it met one over 0.1 eV below the usual search's lowest in 1 of those cases. In one its lowest site was 1.6 eV (20%) higher.", "In 15 random cases on flat metals, two more layers with a finer k-mesh and more vacuum changed barriers by a mean of 0.01 eV (2% of their mean size) and at most 0.03 eV, and adsorption energies by a mean of 0.04 eV (1% or less of their mean size) and at most 0.14 eV. In 1 case the larger cell gave no barrier. In one more the two cells' lowest sites were unlike structures, 2.8 eV apart.", "In 11 random cases on flat metals, a wider cell changed barriers by a mean of 0.01 eV (3% of their mean size) and at most 0.07 eV, and adsorption energies by a mean of 0.04 eV (1% of their mean size) and at most 0.11 eV. In one more the two cells' lowest sites were unlike structures, 1.1 eV apart."], "meanings": "An adsorption energy is from the clean slab and the free atom, and is negative where the atom binds. A barrier for hopping is the highest saddle on the lowest route that was found from the adatom's lowest site to a copy of it, less that site's energy. A structure counts as rearranged, and not as a site, if an atom of the slab has left its place, or if the adatom lies over 2 Å below where it would touch the slab from above (by covalent radii). In an exchange the adatom takes a surface atom's place, and that atom becomes the adatom. Its barrier also counts from the lowest site.", "doubts": ["Some of these results are doubtful; see the notes after them."], "energies_eV": {"barrier for hopping, in the easiest direction": {"r²SCAN+rVV10": 0.452, "PBEsol": 0.424, "RPBE": 0.401}, "barrier for hopping, in any other direction": {"r²SCAN+rVV10": 1.881, "PBEsol": 1.831, "RPBE": 1.66}, "barrier for exchange with a surface atom": {"r²SCAN+rVV10": 1.746, "PBEsol": 1.653, "RPBE": 1.528}, "adsorption energy": {"r²SCAN+rVV10": -4.862, "PBEsol": -4.867, "RPBE": -4.106}}, "agreement_between_methods": ["The barrier for hopping spans 0.051 eV among these 3 methods, or 12% of their mean size.", "The adsorption energy spans 0.761 eV among these 3 methods, or 17% of their mean size.", "Of the easiest hop and exchange, the easiest hop is lower in r²SCAN+rVV10, PBEsol and RPBE.", "They agree on the sign of each energy that more than one of them gives."], "rates_per_second": {"about": "At 25, 100, 250 and 400 °C, for crossing one copy of that saddle from the site that its barrier counts from, by transition-state theory with no tunnelling or recrossing. Every method takes r²SCAN+rVV10's prefactors, which treat the adatom alone, on a held slab, as a quantum harmonic oscillator. The prefactors haven't been checked against measurements, and an error of 0.1 eV in a barrier changes a rate 49-fold at 25 °C and 5.6-fold at 400 °C.", "hopping, in the easiest direction": {"prefactor": "4.5e12, 4.5e12, 4.5e12, 4.5e12 (from vibrations of 4.4, 6.8 and 8.3 THz at the site, and 6.9 and 8.1 THz across the saddle)", "r²SCAN+rVV10": "1.0e5, 3.5e6, 2.0e8, 1.8e9", "PBEsol": "3.1e5, 8.4e6, 3.7e8, 3.0e9", "RPBE": "7.6e5, 1.7e7, 6.1e8, 4.4e9", "fastest_over_slowest": "7.3, 4.9, 3.1, 2.4"}, "hopping, in any other direction": {"prefactor": "9.5e12, 9.2e12, 9.0e12, 9.0e12 (from vibrations of 4.4, 6.8 and 8.3 THz at the site, and 3.8 and 7.3 THz across the saddle)", "r²SCAN+rVV10": "1.5e-19, 3.6e-13, 6.8e-6, 7.4e-2", "PBEsol": "1.1e-18, 1.7e-12, 2.1e-5, 1.8e-1", "RPBE": "8.3e-16, 3.5e-10, 9.2e-4, 3.3e0", "fastest_over_slowest": "5.4e3, 9.7e2, 1.3e2, 45"}, "exchange with a surface atom": {"prefactor": "4.5e12, 4.5e12, 4.5e12, 4.5e12 (assumed to be that for hopping in the easiest direction, so these rates may be tenfold off or more)", "r²SCAN+rVV10": "1.4e-17, 1.2e-11, 6.8e-5, 3.8e-1", "PBEsol": "5.2e-16, 2.1e-10, 5.3e-4, 1.9e0", "RPBE": "6.7e-14, 1.0e-8, 8.5e-3, 1.6e1", "fastest_over_slowest": "4.8e3, 8.8e2, 1.3e2, 43"}}, "routes_in_r²SCAN+rVV10": {"barrier for hopping, in the easiest direction": "The route runs along the close-packed rows. On the corrected potential the route has 1 move, of 2.7 Å, and advances by (2.7, 0.0) Å.", "barrier for hopping, in any other direction": "The route runs across the close-packed rows. On the corrected potential the route has 1 move, of 4.5 Å, and advances by (0.0, -4.5) Å.", "barrier for exchange with a surface atom": "On the corrected potential the Mo atom that is pushed out ends 5.1 Å from where the adatom was, across the close-packed rows."}, "sites_and_saddles_in_r²SCAN+rVV10": {"lowest site": {"nearest_neighbours_A": "1 Mo at 2.59, 2 Mo at 2.70, 1 Mo at 2.94, 2 Mo at 3.04", "height_over_the_clean_slab's_outermost_atom_A": 1.23, "most_displaced_atom_of_the_slab": "Mo, by 0.12 Å", "adatom's_Bader_charge_e": 0.45, "adatom's_Hirshfeld_moment_muB": 0.01, "cell's_moment_muB": 0.46, "change_in_the_work_function_eV": 0.1, "atoms_around_the_adatom_A": "Al 0.00 0.00 0.00; Mo 0.91 0.00 -2.43; Mo -0.92 -2.24 -1.21; Mo -0.92 2.24 -1.21; Mo -1.86 0.00 -2.28; Mo 1.77 -2.16 -1.19; Mo 1.77 2.16 -1.19"}, "saddle of the hop in the easiest direction": {"energy_over_the_lowest_site_eV": 0.452, "nearest_neighbours_A": "1 Mo at 2.63, 2 Mo at 2.66", "height_over_the_clean_slab's_outermost_atom_A": 1.36, "most_displaced_atom_of_the_slab": "Mo, by 0.13 Å", "adatom's_Bader_charge_e": 0.52, "adatom's_Hirshfeld_moment_muB": 0.01, "cell's_moment_muB": 0.14, "change_in_the_work_function_eV": 0.11, "adatom's_rough_share_of_the_motion_along_the_path": 0.95, "atoms_around_the_adatom_A": "Al 0.00 0.00 0.00; Mo -0.49 0.00 -2.58; Mo 0.43 -2.26 -1.34; Mo 0.43 2.26 -1.34; Mo 2.22 0.00 -2.43; Mo -2.20 -2.18 -1.32; Mo -2.20 2.18 -1.32; Mo -3.20 0.00 -2.46; Mo 3.14 -2.22 -1.34; Mo 3.14 2.22 -1.34"}, "saddle of the hop in another direction": {"energy_over_the_lowest_site_eV": 1.881, "nearest_neighbours_A": "1 Mo at 2.61, 1 Mo at 2.63", "height_over_the_clean_slab's_outermost_atom_A": 2.2, "most_displaced_atom_of_the_slab": "Mo, by 0.07 Å", "adatom's_Bader_charge_e": 0.37, "adatom's_Hirshfeld_moment_muB": 0.19, "cell's_moment_muB": 0.51, "change_in_the_work_function_eV": 0.04, "adatom's_rough_share_of_the_motion_along_the_path": 0.99, "atoms_around_the_adatom_A": "Al 0.00 0.00 0.00; Mo 1.38 0.00 -2.21; Mo -1.44 0.00 -2.20; Mo 0.36 -2.21 -3.29; Mo 0.36 2.22 -3.29; Mo 4.04 0.00 -2.16; Mo -2.37 -2.23 -3.29; Mo -2.37 2.23 -3.29; Mo -0.58 0.00 -4.59"}, "saddle of the exchange": {"energy_over_the_lowest_site_eV": 1.746, "nearest_neighbours_A": "1 Mo at 2.61, 1 Mo at 2.66, 1 Mo at 2.70, 1 Mo at 2.91, 1 Mo at 3.03", "height_over_the_clean_slab's_outermost_atom_A": 0.97, "most_displaced_atom_of_the_slab": "Mo, by 1.24 Å, with its neighbours 2 Mo at 2.44, 1 Mo at 2.60 Å", "adatom's_Bader_charge_e": 0.46, "adatom's_Hirshfeld_moment_muB": 0.01, "cell's_moment_muB": 0.71, "change_in_the_work_function_eV": 0.01, "adatom's_rough_share_of_the_motion_along_the_path": 0.29, "atoms_around_the_adatom_A": "Al 0.00 0.00 0.00; Mo -1.32 0.75 -2.12; Mo 1.49 0.67 -2.10; Mo 0.10 -2.64 -0.53; Mo 2.37 -1.43 -0.88; Mo -0.28 2.86 -0.96; Mo -2.84 -1.51 -1.01; Mo 0.51 -1.57 -3.26; Mo 2.41 2.86 -0.96"}, "end of the exchange": {"nearest_neighbours_A": "1 Mo at 2.70, 3 Mo at 2.76, 1 Mo at 2.77, 1 Mo at 2.93, 1 Mo at 3.01, 1 Mo at 3.04, 1 Mo at 3.15", "height_over_the_clean_slab's_outermost_atom_A": 0.15, "most_displaced_atom_of_the_slab": "Mo, by 2.95 Å, with its neighbours 1 Mo at 2.35, 1 Mo at 2.58, 1 Mo at 2.64 Å", "place": "in the place of the atom that it pushed out", "adatom's_Bader_charge_e": 0.74, "adatom's_Hirshfeld_moment_muB": 0.0, "cell's_moment_muB": 0.38, "change_in_the_work_function_eV": -0.05, "atoms_around_the_adatom_A": "Al 0.00 0.00 0.00; Mo 0.81 -0.01 -2.57; Mo -1.02 2.24 -1.24; Mo 2.75 0.00 -0.17; Mo -2.76 -0.05 -0.12; Mo -0.96 -2.23 -1.33; Mo -1.73 -2.19 0.90; Mo 1.70 2.17 -1.22; Mo 1.74 -2.17 -1.21; Mo -1.90 0.01 -2.51"}}, "clean_surface": {"work_function_eV": {"r²SCAN+rVV10": 4.17, "PBEsol": 4.17, "RPBE": 3.91}, "top_layer's_d_band_centre_from_the_Fermi_level_eV": {"r²SCAN+rVV10": {"Mo": -0.21}}, "largest_Hirshfeld_moment_of_an_atom_muB": {"r²SCAN+rVV10": 0.22, "PBEsol": 0.0, "RPBE": 0.0}}, "free_atom": {"moment_muB": {"r²SCAN+rVV10": 1.0, "PBEsol": 1.0, "RPBE": 1.0}}, "notes_on_the_results": {"doubts": ["The clean slab is magnetic in r²SCAN+rVV10 (up to 0.22 μB on an atom), but not in PBEsol and RPBE. That magnetism may be an error of the functional, which its values then carry."]}, "run_times": ["r²SCAN+rVV10 relaxation of a bulk metal in the DFT code (1 atoms): 9 s on 8 vCPUs (AMD EPYC).", "r²SCAN+rVV10 relaxation of a clean slab (84 atoms): 2,131 s on 16 vCPUs (AMD EPYC).", "search for sites and paths on the learned potential PET-MAD-S v1.6.0 (85 atoms): 173 s on 8 vCPUs (Intel Xeon).", "r²SCAN+rVV10 single points that steer the search in the DFT code, 4 runs (85 atoms): 10 to 21 s each on one H100.", "search for sites and paths on the learned potential PET-MAD-S v1.6.0, corrected to the DFT points so far, 4 runs (85 atoms): 118 to 494 s each on 8 vCPUs (AMD EPYC, Intel Xeon).", "r²SCAN+rVV10 points that settle a minimum, and its search for lower states, in the DFT code, 3 runs (85 atoms): 124 to 155 s each on one H100.", "r²SCAN+rVV10 points that settle a saddle, and its search for lower states, in the DFT code, 3 runs (85 atoms): 115 to 201 s each on one H100.", "r²SCAN+rVV10 single point of a clean slab, with the search for lower states, in the DFT code (84 atoms): 2,612 s on 16 vCPUs (AMD EPYC).", "r²SCAN+rVV10 states of a free atom in the DFT code (1 atoms): 222 s on 8 vCPUs (AMD EPYC).", "r²SCAN+rVV10 single points for the adatom's vibrations in the DFT code, 3 runs (85 atoms): 69 to 76 s each on one H100.", "PBEsol relaxation of a bulk metal in the DFT code (1 atoms): 7 s on 8 vCPUs (AMD EPYC).", "PBEsol relaxation of a clean slab, 2 runs (84 atoms): 53 to 301 s each on 16 vCPUs (AMD EPYC).", "PBEsol single point of a clean slab, with the search for lower states, in the DFT code (84 atoms): 290 s on 16 vCPUs (AMD EPYC).", "PBEsol states of a free atom in the DFT code (1 atoms): 65 s on 8 vCPUs (AMD EPYC).", "PBEsol points that settle a minimum, and its search for lower states, in the DFT code (85 atoms): 44 s on one H100.", "PBEsol points that settle a saddle, and its search for lower states, in the DFT code, 3 runs (85 atoms): 34 to 63 s each on one H100.", "RPBE relaxation of a bulk metal in the DFT code (1 atoms): 7 s on 8 vCPUs (AMD EPYC).", "RPBE relaxation of a clean slab, 2 runs (84 atoms): 43 to 375 s each on 16 vCPUs (AMD EPYC).", "RPBE single point of a clean slab, with the search for lower states, in the DFT code (84 atoms): 322 s on 16 vCPUs (AMD EPYC).", "RPBE states of a free atom in the DFT code (1 atoms): 41 s on 8 vCPUs (AMD EPYC).", "RPBE points that settle a minimum, and its search for lower states, in the DFT code (85 atoms): 33 s on one H100.", "RPBE points that settle a saddle, and its search for lower states, in the DFT code, 3 runs (85 atoms): 42 to 48 s each on one H100."]}